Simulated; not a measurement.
{"series": "Bilayers of one compound, of GaSe's type, with a centre of inversion", "what_changes": "the compound", "about": "These values are gathered from the members' own records, and the series may have further members that aren't given here. A pair of members is compared in the methods that have both. The methods disagree on it if two put it in opposite orders, each by more than any stated margin, and it's otherwise too close to tell if one is within that margin. Signs are counted likewise. A percentage is null where the mean size is within the margin. Agreement between methods doesn't show that they're right.", "quantities": [{"quantity": "the barrier to sliding out of the lower hollow, in meV per cell"}, {"quantity": "the binding energy, in meV/Å²"}, {"quantity": "the spacing in the lower hollow, in Å", "methods_and_checks": ["Plane-wave PAW DFT in VASP, for free-standing layers with static nuclei, each in its method's own structure. Any values in HSE06 or the RPA are instead single points on the r²SCAN+rVV10 structures. Each layer's type of structure is assumed, and it may never have been made in that form. r²SCAN+rVV10's steps are 10% off measured ones in bilayers and 20% in thicker stacks, for BN and dichalcogenides. It puts MoS₂'s above those of WS₂, MoSe₂ and WSe₂, where the one study of all four puts it lowest. Barriers, binding energies and gaps weren't checked against measurements, and the one wall's width that was is 51% too large. "], "members": [{"member": "Two layers of GaSe-type AlS, antiparallel", "r²SCAN+rVV10": 3.275, "LDA": 3.104}, {"member": "Two layers of GaS, antiparallel", "r²SCAN+rVV10": 3.202, "LDA": 3.058}, {"member": "GaSe-type Ga₂SSe (Se–Ga–Ga–S from the bottom) on GaSe-type Ga₂SSe (S–Ga–Ga–Se from the bottom), antiparallel", "r²SCAN+rVV10": 3.348, "LDA": 3.157}, {"member": "GaSe-type Ga₂SSe (S–Ga–Ga–Se from the bottom) on GaSe-type Ga₂SSe (Se–Ga–Ga–S from the bottom), antiparallel", "note": "Its own record lists a doubt.", "r²SCAN+rVV10": 3.19, "LDA": 2.917}, {"member": "GaSe-type GaInS₂ (S–Ga–In–S from the bottom) on GaSe-type GaInS₂ (S–In–Ga–S from the bottom), antiparallel", "r²SCAN+rVV10": 3.155, "LDA": 2.865}, {"member": "GaSe-type GaInS₂ (S–In–Ga–S from the bottom) on GaSe-type GaInS₂ (S–Ga–In–S from the bottom), antiparallel", "r²SCAN+rVV10": 3.095, "LDA": 2.913}, {"member": "Two layers of GaSe-type AlSe, antiparallel", "r²SCAN+rVV10": 3.388, "LDA": 3.202}, {"member": "Two layers of GaSe, antiparallel", "r²SCAN+rVV10": 3.331, "LDA": 3.143}, {"member": "Two layers of GaSe-type InS, antiparallel", "r²SCAN+rVV10": 3.043, "LDA": 2.736}, {"member": "GaSe-type GaInSe₂ (Se–Ga–In–Se from the bottom) on GaSe-type GaInSe₂ (Se–In–Ga–Se from the bottom), antiparallel", "note": "Its own record lists a doubt.", "r²SCAN+rVV10": 3.192, "LDA": 2.907}, {"member": "GaSe-type GaInSe₂ (Se–In–Ga–Se from the bottom) on GaSe-type GaInSe₂ (Se–Ga–In–Se from the bottom), antiparallel", "note": "Its own record lists a doubt.", "r²SCAN+rVV10": 3.212, "LDA": 2.992}, {"member": "GaSe-type Ga₂SeTe (Se–Ga–Ga–Te from the bottom) on GaSe-type Ga₂SeTe (Te–Ga–Ga–Se from the bottom), antiparallel", "r²SCAN+rVV10": 3.172, "LDA": 2.884}, {"member": "GaSe-type Ga₂SeTe (Te–Ga–Ga–Se from the bottom) on GaSe-type Ga₂SeTe (Se–Ga–Ga–Te from the bottom), antiparallel", "r²SCAN+rVV10": 3.596, "LDA": 3.34}, {"member": "GaSe-type In₂SSe (Se–In–In–S from the bottom) on GaSe-type In₂SSe (S–In–In–Se from the bottom), antiparallel", "r²SCAN+rVV10": 3.18, "LDA": 2.855}, {"member": "GaSe-type In₂SSe (S–In–In–Se from the bottom) on GaSe-type In₂SSe (Se–In–In–S from the bottom), antiparallel", "r²SCAN+rVV10": 3.012, "LDA": 2.678}, {"member": "Two layers of InSe, antiparallel", "r²SCAN+rVV10": 3.165, "LDA": 2.791}, {"member": "Two layers of GaSe-type GaTe, antiparallel", "r²SCAN+rVV10": 3.57, "LDA": 3.226}, {"member": "Two layers of GaSe-type AlTe, antiparallel", "r²SCAN+rVV10": 3.628, "LDA": 3.388}, {"member": "GaSe-type In₂SeTe (Se–In–In–Te from the bottom) on GaSe-type In₂SeTe (Te–In–In–Se from the bottom), antiparallel", "r²SCAN+rVV10": 2.978, "LDA": 2.631}, {"member": "GaSe-type In₂SeTe (Te–In–In–Se from the bottom) on GaSe-type In₂SeTe (Se–In–In–Te from the bottom), antiparallel", "r²SCAN+rVV10": 3.443, "LDA": 3.172}, {"member": "GaSe-type GaInTe₂ (Te–Ga–In–Te from the bottom) on GaSe-type GaInTe₂ (Te–In–Ga–Te from the bottom), antiparallel", "r²SCAN+rVV10": 3.422, "LDA": 3.064}, {"member": "GaSe-type GaInTe₂ (Te–In–Ga–Te from the bottom) on GaSe-type GaInTe₂ (Te–Ga–In–Te from the bottom), antiparallel", "r²SCAN+rVV10": 3.463, "LDA": 3.197}, {"member": "Two layers of GaSe-type InTe, antiparallel", "r²SCAN+rVV10": 3.347, "LDA": 2.98}], "agreement": {"margin": 0.005, "all methods": {"on_each_member's_sign": {"agree": 23, "disagree": 0}, "on_each_pair's_order": {"agree": 223, "disagree": 26, "too_close_to_tell": 4}}, "LDA against r²SCAN+rVV10": {"on_each_member's_sign": {"agree": 23, "disagree": 0}, "on_each_pair's_order": {"agree": 231, "disagree": 18, "too_close_to_tell": 4}, "mean_difference": -0.27, "mean_absolute_difference_as_percent_of_the_mean_size": 8.2, "mean_absolute_difference_in_changes_between_members_as_percent_of_their_mean_size": 38.3}}}, {"quantity": "the gap in the hollow that is lower in r²SCAN+rVV10, in eV", "methods_and_checks": ["Plane-wave PAW DFT in VASP, for free-standing layers with static nuclei, each in its method's own structure. Any values in HSE06 or the RPA are instead single points on the r²SCAN+rVV10 structures. Each layer's type of structure is assumed, and it may never have been made in that form. r²SCAN+rVV10's steps are 10% off measured ones in bilayers and 20% in thicker stacks, for BN and dichalcogenides. It puts MoS₂'s above those of WS₂, MoSe₂ and WSe₂, where the one study of all four puts it lowest. Barriers, binding energies and gaps weren't checked against measurements, and the one wall's width that was is 51% too large. "], "members": [{"member": "Two layers of GaSe-type AlS, antiparallel", "r²SCAN+rVV10": 2.08, "LDA": 1.673, "HSE06": 2.526}, {"member": "Two layers of GaS, antiparallel", "r²SCAN+rVV10": 2.367, "LDA": 1.968, "HSE06": 2.837}, {"member": "GaSe-type Ga₂SSe (Se–Ga–Ga–S from the bottom) on GaSe-type Ga₂SSe (S–Ga–Ga–Se from the bottom), antiparallel", "r²SCAN+rVV10": 2.213, "LDA": 1.784, "HSE06": 2.649}, {"member": "GaSe-type Ga₂SSe (S–Ga–Ga–Se from the bottom) on GaSe-type Ga₂SSe (Se–Ga–Ga–S from the bottom), antiparallel", "note": "Its own record lists a doubt.", "r²SCAN+rVV10": 2.244, "LDA": 1.83, "HSE06": 2.703}, {"member": "GaSe-type GaInS₂ (S–Ga–In–S from the bottom) on GaSe-type GaInS₂ (S–In–Ga–S from the bottom), antiparallel", "r²SCAN+rVV10": 2.039, "LDA": 1.65, "HSE06": 2.52}, {"member": "GaSe-type GaInS₂ (S–In–Ga–S from the bottom) on GaSe-type GaInS₂ (S–Ga–In–S from the bottom), antiparallel", "r²SCAN+rVV10": 2.016, "LDA": 1.569, "HSE06": 2.489}, {"member": "Two layers of GaSe-type AlSe, antiparallel", "r²SCAN+rVV10": 1.901, "LDA": 1.505, "HSE06": 2.288}, {"member": "Two layers of GaSe, antiparallel", "r²SCAN+rVV10": 2.064, "LDA": 1.602, "HSE06": 2.48}, {"member": "Two layers of GaSe-type InS, antiparallel", "r²SCAN+rVV10": 1.88, "LDA": 1.445, "HSE06": 2.315}, {"member": "GaSe-type GaInSe₂ (Se–Ga–In–Se from the bottom) on GaSe-type GaInSe₂ (Se–In–Ga–Se from the bottom), antiparallel", "note": "Its own record lists a doubt.", "r²SCAN+rVV10": 1.473, "LDA": 1.025, "HSE06": 1.86}, {"member": "GaSe-type GaInSe₂ (Se–In–Ga–Se from the bottom) on GaSe-type GaInSe₂ (Se–Ga–In–Se from the bottom), antiparallel", "note": "Its own record lists a doubt.", "r²SCAN+rVV10": 1.556, "LDA": 1.1, "HSE06": 1.938}, {"member": "GaSe-type Ga₂SeTe (Se–Ga–Ga–Te from the bottom) on GaSe-type Ga₂SeTe (Te–Ga–Ga–Se from the bottom), antiparallel", "r²SCAN+rVV10": 1.402, "LDA": 0.941, "HSE06": 1.773}, {"member": "GaSe-type Ga₂SeTe (Te–Ga–Ga–Se from the bottom) on GaSe-type Ga₂SeTe (Se–Ga–Ga–Te from the bottom), antiparallel", "r²SCAN+rVV10": 1.522, "LDA": 1.009, "HSE06": 1.881}, {"member": "GaSe-type In₂SSe (Se–In–In–S from the bottom) on GaSe-type In₂SSe (S–In–In–Se from the bottom), antiparallel", "r²SCAN+rVV10": 1.66, "LDA": 1.194, "HSE06": 2.039}, {"member": "GaSe-type In₂SSe (S–In–In–Se from the bottom) on GaSe-type In₂SSe (Se–In–In–S from the bottom), antiparallel", "r²SCAN+rVV10": 1.721, "LDA": 1.307, "HSE06": 2.121}, {"member": "Two layers of InSe, antiparallel", "r²SCAN+rVV10": 1.549, "LDA": 1.103, "HSE06": 1.892}, {"member": "Two layers of GaSe-type GaTe, antiparallel", "r²SCAN+rVV10": 1.186, "LDA": 0.761, "HSE06": 1.584}, {"member": "Two layers of GaSe-type AlTe, antiparallel", "r²SCAN+rVV10": 1.608, "LDA": 1.204, "HSE06": 1.989}, {"member": "GaSe-type In₂SeTe (Se–In–In–Te from the bottom) on GaSe-type In₂SeTe (Te–In–In–Se from the bottom), antiparallel", "r²SCAN+rVV10": 1.18, "LDA": 0.752, "HSE06": 1.486}, {"member": "GaSe-type In₂SeTe (Te–In–In–Se from the bottom) on GaSe-type In₂SeTe (Se–In–In–Te from the bottom), antiparallel", "r²SCAN+rVV10": 1.294, "LDA": 0.812, "HSE06": 1.585}, {"member": "GaSe-type GaInTe₂ (Te–Ga–In–Te from the bottom) on GaSe-type GaInTe₂ (Te–In–Ga–Te from the bottom), antiparallel", "r²SCAN+rVV10": 1.114, "LDA": 0.679, "HSE06": 1.47}, {"member": "GaSe-type GaInTe₂ (Te–In–Ga–Te from the bottom) on GaSe-type GaInTe₂ (Te–Ga–In–Te from the bottom), antiparallel", "r²SCAN+rVV10": 1.226, "LDA": 0.799, "HSE06": 1.595}, {"member": "Two layers of GaSe-type InTe, antiparallel", "r²SCAN+rVV10": 1.402, "LDA": 0.945, "HSE06": 1.709}], "agreement": {"margin": 0.02, "all methods": {"on_each_member's_sign": {"agree": 23, "disagree": 0}, "on_each_pair's_order": {"agree": 221, "disagree": 22, "too_close_to_tell": 10}}, "LDA against r²SCAN+rVV10": {"on_each_member's_sign": {"agree": 23, "disagree": 0}, "on_each_pair's_order": {"agree": 245, "disagree": 1, "too_close_to_tell": 7}, "mean_difference": -0.437, "mean_absolute_difference_as_percent_of_the_mean_size": 25.9, "mean_absolute_difference_in_changes_between_members_as_percent_of_their_mean_size": 7.7}, "HSE06 against r²SCAN+rVV10": {"on_each_member's_sign": {"agree": 23, "disagree": 0}, "on_each_pair's_order": {"agree": 240, "disagree": 2, "too_close_to_tell": 11}, "mean_difference": 0.393, "mean_absolute_difference_as_percent_of_the_mean_size": 23.3, "mean_absolute_difference_in_changes_between_members_as_percent_of_their_mean_size": 14.0}}}]}